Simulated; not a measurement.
{"formula": "La4NiIn12", "space_group": "Im-3m", "property": "Bader charges", "method": {"name": "r²SCAN, with Bader's analysis of the density", "program": "our DFT code", "known_error": "In our tests on over 100 crystals, our DFT code's and VASP's mean charges of an element differed by 0.01 e in the median, and by about 0.3 e at most, in perchlorates, where our DFT code's match a calculation with all the electrons."}, "notes": ["Sites are numbered by element in the order of the structure's list, and are given only where an element's atoms differ by 0.05 e or more.", "A Bader charge is not an oxidation state: in a salt it's usually smaller, and in an alloy it also counts how the atoms share the space.", "Our own script averages the atoms' charges, and gives any maximum of the density on a bond between two like atoms of a non-metal or metalloid to those atoms.", "Electrons between the atoms, as in an electride, count as an atom's unless the density has a maximum there."], "structure": {"cell": {"a": 9.552}, "sites": [["La", "8c", 0.25, 0.25, 0.25], ["Ni", "2a", 0, 0, 0], ["In", "12d", 0.25, 0, 0.5], ["In", "12e", 0.2767, 0, 0]], "relaxed_in": "r²SCAN", "starting_structure": "a calculated one from the Alexandria database"}, "values": {"mean_charges_e": {"La": 1.26, "Ni": -0.46, "In": -0.38}, "charges_of_unlike_sites_e": {"In1": -0.42, "In2": -0.35}, "mean_basin_volumes_Å3": {"La": 24.0, "Ni": 17.0, "In": 26.9}}, "ground_state": {"method": "r²SCAN", "program": "our DFT code", "energy_above_hull_meV_per_atom": 1, "magnetic_order": "none"}, "run_times": {"this_property": ["Our DFT code, r²SCAN single point with Bader charges (17 atoms, 8×8×8 k-mesh): 21 s on 16 vCPUs (AMD EPYC)."]}}